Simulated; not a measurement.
{"formula": "Ti8GeSi7", "space_group": "P-1", "property": "core-level shift in X-ray photoemission", "of": {"line": "Ti 2p", "reference": "titanium, in space group 194"}, "method": {"name": "r²SCAN without spin–orbit coupling, with a core electron lifted to the Fermi level on one atom in a supercell of 32 atoms, and the valence electrons relaxed (ΔSCF). Our own script subtracts the reference crystal's result", "program": "VASP 6.6.1", "known_error": "In our tests on 43 lines of metals it missed the measured shifts by 0.3 eV on average, and Pd's and Pt's in intermetallics were about 0.6 too high."}, "notes": ["The sites of Ti are numbered as the structure lists them, and a value without a site is the mean over its atoms.", "A positive shift is a higher binding energy than the reference's. The initial-state part is from the level's depth in the ground state, and the screening part is positive where the hole is screened less well than in the reference. Satellites, vibrations and surfaces are left out.", "The level's depth is from the crystal's own cell, and the screening part from two runs of the supercell with the same settings, with the hole and without. There the hole's atom is a species of its own, and the others may have softer PAW files.", "The reference was calculated at its measured structure."], "structure": {"cell": {"a": 8.227, "b": 8.233, "c": 8.837, "alpha": 110.16, "beta": 110.12, "gamma": 105.11}, "sites": [["Ti", "2i", 0.0361, 0.2114, 0.3754], ["Ti", "2i", 0.0871, 0.405, 0.1279], ["Ti", "2i", 0.1625, 0.8411, 0.3771], ["Ti", "2i", 0.2143, 0.0393, 0.1246], ["Ti", "2i", 0.2862, 0.4585, 0.872], ["Ti", "2i", 0.3359, 0.6592, 0.6243], ["Ti", "2i", 0.4129, 0.0894, 0.8751], ["Ti", "2i", 0.4608, 0.2888, 0.6227], ["Ge", "2i", 0.2594, 0.7118, 0.1248], ["Si", "2i", 0.0121, 0.4679, 0.625], ["Si", "2i", 0.0934, 0.1368, 0.8748], ["Si", "2i", 0.1565, 0.112, 0.625], ["Si", "2i", 0.2382, 0.7831, 0.8725], ["Si", "2i", 0.344, 0.3869, 0.3751], ["Si", "2i", 0.4068, 0.3622, 0.1249], ["Si", "2i", 0.49, 0.0353, 0.3773]], "relaxed_in": "r²SCAN", "starting_structure": "an ordered model of a disordered alloy, made by putting other elements into a structure from the Materials Project or the Crystallography Open Database and relaxing it with the learned potential PET-OMat"}, "values": {"binding_energy_from_the_fermi_level_eV": 453.95, "binding_energy_shift_eV": 0.15, "initial_state_part_eV": 0.06, "screening_part_eV": 0.09, "binding_energy_from_the_fermi_level_by_site_eV": {"Ti1": 453.95, "Ti2": 453.93, "Ti3": 453.95, "Ti4": 453.95, "Ti5": 453.95, "Ti6": 453.94, "Ti7": 453.95, "Ti8": 453.94}, "binding_energy_shift_by_site_eV": {"Ti1": 0.15, "Ti2": 0.13, "Ti3": 0.15, "Ti4": 0.15, "Ti5": 0.15, "Ti6": 0.14, "Ti7": 0.15, "Ti8": 0.14}, "initial_state_part_by_site_eV": {"Ti1": 0.04, "Ti2": 0.06, "Ti3": 0.06, "Ti4": 0.07, "Ti5": 0.06, "Ti6": 0.04, "Ti7": 0.07, "Ti8": 0.05}, "screening_part_by_site_eV": {"Ti1": 0.11, "Ti2": 0.07, "Ti3": 0.09, "Ti4": 0.08, "Ti5": 0.09, "Ti6": 0.1, "Ti7": 0.08, "Ti8": 0.09}, "counted_from": "the Fermi level", "reference_counted_from": "the Fermi level"}, "ground_state": {"method": "r²SCAN", "program": "our DFT code", "energy_above_hull_meV_per_atom": 8, "magnetic_order": "none"}, "run_times": {"this_property": ["VASP, r²SCAN ground state with its core levels, 2 runs: 37 s (2 atoms, 6,776 k-points) and 35 min (32 atoms, 6×6×6 k-mesh) on 16 vCPUs.", "VASP, r²SCAN ΔSCF core-level binding energy from a ground state and a core-hole run, 9 runs (4×4×4 k-mesh): from 8.3 min (36 atoms) to 21 min (32 atoms) on 16 vCPUs, summing to 2.4 h.", "Together these used 49 vCPU-hours.", "Its runs, timed or not, include those on its reference."]}}